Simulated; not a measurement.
{"formula": "CsFeScSe3", "space_group": "Cmcm", "property": "Bader charges", "method": {"name": "r²SCAN+rVV10, with Bader's analysis of the density", "program": "our DFT code", "known_error": "In our tests on over 100 crystals, our DFT code's and VASP's mean charges of an element differed by 0.01 e in the median, and by about 0.3 e at most, in perchlorates, where our DFT code's match a calculation with all the electrons."}, "notes": ["A Bader charge is not an oxidation state: in a salt it's usually smaller, and in an alloy it also counts how the atoms share the space.", "Our own script averages the atoms' charges, and gives any maximum of the density on a bond between two like atoms of a non-metal or metalloid to those atoms.", "Electrons between the atoms, as in an electride, count as an atom's unless the density has a maximum there.", "The remaining notes are on the crystal's structure and ground state.", "r²SCAN+rVV10 can give a metal moments that are too large, or that the real one lacks, and can choose the wrong order.", "r²SCAN puts the magnetic metals Cr, Fe and Co too low in energy beside many of their compounds, so this crystal's energy above the hull may be too high."], "caution": "The crystal's structure or ground state is in some doubt; see the notes after the results.", "structure": {"cell": {"a": 3.972, "b": 15.992, "c": 10.322}, "sites": [["Cs", "4c", 0, 0.2556, 0.25], ["Fe", "4c", 0, 0.5306, 0.25], ["Sc", "4a", 0, 0, 0], ["Se", "4c", 0, 0.9414, 0.25], ["Se", "8f", 0, 0.3876, 0.5538]], "relaxed_in": "r²SCAN+rVV10", "starting_structure": "a calculated one, made by putting other elements into a structure from the Materials Project or the Crystallography Open Database and relaxing it with the learned potential PET-OMat"}, "values": {"mean_charges_e": {"Cs": 0.8, "Fe": 0.86, "Sc": 1.78, "Se": -1.15}, "mean_basin_volumes_Å3": {"Cs": 36.5, "Fe": 13.3, "Sc": 10.8, "Se": 34.4}}, "ground_state": {"method": "r²SCAN+rVV10", "program": "our DFT code", "energy_above_hull_meV_per_atom": 27, "magnetic_order": "antiferromagnetic"}, "notes_on_the_results": {"notes": ["The remaining notes are on the crystal's structure and ground state.", "The ground state's bands, in r²SCAN+rVV10, touch or overlap only slightly, and that functional can close a real gap."]}, "run_times": {"this_property": ["Our DFT code, r²SCAN+rVV10 single point with Bader charges (24 atoms, 144 k-points, spin-polarised): 2.7 min on 16 vCPUs (Intel Xeon)."]}}